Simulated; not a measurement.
{"material": "amorphous SiO₂/largely crystalline HfO₂ with an oxide layer of 75% Al and 25% Ho", "family": "dipole layers between amorphous silica and largely crystalline hafnia", "design": {"dopant": "Al", "codopant": "Ho", "share": 25}, "added_cations_1e14_per_cm2": {"Al": 5.44, "Ho": 1.81}, "method": "Learned potentials made this structure. NEP89 quenched the two films, and PET-MAD relaxed them, and then, with every mass set to 25 u, melted the middle of the stack at 5000 K, held it at 3200 K for 4.5 ps, cooled it to 1400 K in 9 ps and then to 100 K, and relaxed it. r²SCAN in our DFT code at 500 eV (PAW, Γ point, dipole correction) then relaxed it for up to 12 steps, towards 0.12 eV/Å. Atoms tagged 0 stayed where the potentials put them, and those tagged 2 moved as one body. The undoped stacks' and crystalline oxides' values were calculated beforehand in our DFT code, with the same PAW files. A threshold shift is the vacuum step of a blank, which is the same stack with a layer of HfO₂, less this stack's. The learned potential is poor for open 4f shells, so it melted Y in place of Ho, and only the DFT relaxation tells the two apart. There Ho is trivalent, with its 4f electrons held in the core, so their levels are left out of the gap.", "check_against_measurements": "This method missed its check: for six elements, differences between mean shifts were 0.32 V off, where 0.25 was allowed and predicting no change gives 0.44. That supports a large change's direction, and not its size. The other quantities are unchecked. Measured with Al alone, in other stacks: +40 mV for each 10¹⁴/cm² (Suarez-Segovia et al., IEEE Electron Device Letters), and +0.12 V for 0.56 nm of its oxide (Zheng et al., IEEE Transactions on Electron Devices, 2022). No measured shift was compared for Ho.", "limits": "There is no silicon channel, gate metal or fixed charge, and the layer was put at the interface by hand. The potentials have no explicit long-range electrostatics. PET-MAD's energies favour large dipoles more than r²SCAN's do, so it probably exaggerates differences between layers. The slab's free faces can set its gap. The melt's height is fixed by an assumed volume for each oxide, which the added thickness mostly repeats.", "note": "This is one small glass. Its step scatters from glass to glass by 0.6 to 1.2 V, depending on the layer, so only the mean of many is a prediction. A state's shares are as our DFT code divides it among the atoms, and another division would give other shares.", "caution": "Some of these results are doubtful; see the notes after them.", "zero_of_the_shifts": "The blank only adds HfO₂ to HfO₂, which should shift nothing, yet its vacuum step lies 0.26 ± 0.05 V from that of the stack with no layer, for an unknown cause. So the zero of these shifts is unsure by about that much, and those from the blank were mostly more negative than the measured ones.", "threshold_shift_of_all_cells_V": {"mean": 0.084, "standard_error": 0.072, "cells": 127, "mean_from_the_stack_with_no_layer": 0.348}, "r2SCAN": {"vacuum_step_hafnia_less_silica_eV": -1.173, "slab_gap_eV": 4.032, "highest_filled_state_shares": {"O": 0.95, "Si": 0.0, "Hf": 0.05, "Ho": 0.0, "Al": 0.0}, "lowest_empty_state_shares": {"O": 0.38, "Si": 0.0, "Hf": 0.61, "Ho": 0.0, "Al": 0.0}, "threshold_shift_V": -0.689, "largest_force_left_eV_per_angstrom": 0.12, "dopants": {"Al": {"effective_coordination_number": 4.35, "oxygen_bond_angstrom": 1.802, "share_of_its_oxygens_on_Si": 0.36, "share_of_its_oxygens_on_Hf": 0.72}, "Ho": {"effective_coordination_number": 4.48, "oxygen_bond_angstrom": 2.24, "share_of_its_oxygens_on_Si": 0.2, "share_of_its_oxygens_on_Hf": 1.0}}, "Si_O_Si_bridges": 42, "oxygens_on_one_Si": 12, "O_O_bonds": 0}, "structure_from_the_learned_potentials": {"cell_angstrom": [10.5, 10.5, 28.0], "elements": "O O O O Si O Si O O O O O Si O O Si Si Si O Si Si O O O Si O Si O O Si O O O Si O O O O O Si Si O O Si O O O O O Si Si O O O O O O Si Si O Si O O O Si Si O O Si O O Si O Hf Hf O O O O O O O O O O O O Hf O O Hf Hf O O O Hf Hf O O Hf O Hf Hf O Hf Hf Hf Hf O O Hf O Hf O O O O O O O O O O Hf O O O O Hf Hf Hf Hf O O O O Hf O Hf O O Hf O O O O Ho Al O O Ho O O O Al O Al O O Al Al O O Al", "tags": "01001111001000010100011011110001001000001110110010001011111100011010110121211222221112211222122211121112112111222212111121112122211212222221211111111111111111111111", "positions_angstrom": [[7.958, 3.794, 7.375], [6.311, 8.889, 9.841], [5.118, 6.359, 5.075], [9.864, 5.05, 5.824], [2.91, 9.607, 9.371], [0.882, 2.713, 9.578], [3.221, 4.552, 10.626], [5.364, 9.551, 12.304], [9.252, 0.925, 7.527], [0.346, 1.408, 5.394], [5.662, 3.071, 11.889], [6.62, 9.999, 7.389], [1.799, 3.466, 8.338], [5.679, 4.941, 7.164], [5.818, 0.955, 5.216], [1.731, 7.282, 10.811], [1.825, 1.175, 6.071], [6.648, 9.037, 11.446], [1.164, 7.209, 6.282], [4.845, 2.131, 5.767], [5.746, 4.946, 5.531], [6.437, 3.583, 9.43], [6.209, 10.354, 14.714], [1.703, 10.051, 6.077], [0.879, 1.179, 10.173], [3.989, 0.95, 13.528], [8.018, 6.406, 11.552], [7.253, 4.922, 11.554], [5.318, 7.782, 7.405], [0.31, 5.913, 6.856], [3.46, 8.271, 5.73], [2.182, 5.771, 10.391], [8.858, 8.914, 8.556], [5.643, 9.071, 8.338], [2.874, 8.418, 10.498], [2.117, 8.838, 8.156], [7.311, 4.863, 5.067], [4.976, 3.59, 5.015], [1.847, 2.175, 7.359], [2.095, 8.552, 6.557], [9.516, 7.519, 9.137], [0.361, 7.683, 10.01], [8.321, 0.9, 9.903], [9.296, 1.217, 5.897], [9.231, 6.346, 12.549], [3.155, 3.778, 9.164], [4.357, 10.012, 8.656], [9.771, 6.56, 7.882], [8.412, 6.734, 10.024], [6.4, 3.652, 7.848], [5.002, 7.804, 5.805], [8.697, 2.614, 5.321], [1.433, 7.154, 12.363], [8.28, 0.032, 5.348], [0.184, 0.014, 9.3], [3.822, 9.337, 14.714], [4.726, 5.23, 10.636], [9.157, 0.006, 8.806], [4.915, 10.11, 13.762], [8.551, 8.052, 14.894], [6.719, 10.214, 5.752], [3.318, 1.574, 5.493], [5.481, 2.404, 7.277], [10.377, 1.118, 11.542], [8.693, 0.936, 11.508], [8.514, 4.124, 5.879], [2.387, 0.49, 10.124], [6.064, 8.851, 5.127], [5.962, 4.234, 10.795], [6.952, 7.539, 12.005], [1.253, 4.799, 7.589], [2.875, 3.928, 15.876], [6.292, 2.47, 21.161], [9.002, 9.796, 18.773], [7.757, 2.468, 22.554], [2.879, 2.803, 14.665], [3.951, 0.709, 17.023], [1.039, 5.971, 21.164], [1.039, 9.475, 21.161], [1.042, 2.474, 21.171], [9.015, 9.484, 20.964], [3.803, 7.724, 22.92], [7.49, 4.648, 14.226], [2.436, 3.871, 18.979], [1.37, 3.778, 16.624], [6.609, 4.216, 22.983], [3.766, 9.485, 20.965], [10.44, 9.083, 15.204], [1.164, 6.35, 17.791], [3.801, 4.222, 22.931], [5.179, 7.719, 21.455], [7.762, 5.967, 22.553], [5.668, 2.879, 14.253], [1.364, 7.723, 22.973], [9.017, 2.471, 20.972], [5.173, 0.721, 21.453], [6.642, 3.159, 15.981], [7.386, 0.219, 19.224], [4.314, 6.284, 18.048], [10.423, 0.724, 21.456], [6.091, 2.124, 17.568], [2.736, 0.638, 15.411], [3.288, 9.825, 18.743], [6.614, 7.718, 22.979], [2.732, 5.861, 19.114], [6.082, 0.112, 17.769], [7.762, 9.472, 22.55], [4.131, 2.521, 18.648], [2.385, 1.259, 18.93], [2.278, 9.039, 17.022], [2.511, 5.971, 22.55], [6.289, 9.47, 21.165], [2.51, 2.472, 22.558], [9.049, 4.222, 22.927], [3.115, 3.619, 11.948], [1.357, 0.72, 22.982], [0.256, 4.693, 14.151], [10.202, 4.18, 19.191], [2.809, 5.525, 15.533], [4.897, 8.932, 17.967], [9.048, 0.72, 22.928], [2.335, 7.984, 19.315], [9.213, 5.847, 16.699], [9.24, 5.924, 18.793], [6.606, 0.721, 22.979], [8.49, 2.594, 15.82], [3.799, 0.724, 22.927], [1.361, 4.224, 22.985], [10.426, 7.723, 21.451], [0.889, 2.409, 18.352], [7.577, 6.268, 15.363], [10.425, 4.22, 21.459], [7.344, 6.259, 18.782], [9.016, 5.973, 20.967], [9.053, 7.724, 22.92], [3.769, 5.968, 20.967], [2.51, 9.475, 22.548], [3.766, 2.476, 20.973], [5.174, 4.217, 21.458], [10.046, 7.802, 19.28], [6.29, 5.966, 21.168], [0.582, 5.519, 15.929], [1.151, 10.444, 14.402], [4.837, 0.688, 19.391], [5.203, 4.175, 19.342], [1.025, 1.398, 16.522], [10.136, 1.923, 14.726], [7.662, 9.557, 15.223], [4.088, 3.53, 16.836], [7.938, 9.992, 11.879], [4.024, 7.604, 16.168], [10.256, 9.04, 17.176], [6.532, 4.99, 16.714], [10.255, 0.784, 19.168], [4.146, 2.723, 13.167], [0.595, 7.214, 14.797], [0.292, 6.24, 13.259], [5.981, 7.351, 15.42], [9.08, 0.02, 14.744], [7.032, 3.366, 13.069], [5.881, 5.44, 18.295], [8.219, 2.12, 12.536], [7.695, 9.67, 16.995], [1.034, 8.119, 18.064]]}, "structure_after_r2SCAN": {"cell_angstrom": [10.5, 10.5, 28.0], "elements": "O O O O Si O Si O O O O O Si O O Si Si Si O Si Si O O O Si O Si O O Si O O O Si O O O O O Si Si O O Si O O O O O Si Si O O O O O O Si Si O Si O O O Si Si O O Si O O Si O Hf Hf O O O O O O O O O O O O Hf O O Hf Hf O O O Hf Hf O O Hf O Hf Hf O Hf Hf Hf Hf O O Hf O Hf O O O O O O O O O O Hf O O O O Hf Hf Hf Hf O O O O Hf O Hf O O Hf O O O O Ho Al O O Ho O O O Al O Al O O Al Al O O Al", "tags": "01001111001000010100011011110001001000001110110010001011111100011010110121211222221112211222122211121112112111222212111121112122211212222221211111111111111111111111", "positions_angstrom": [[7.958, 3.794, 7.375], [6.341, 8.885, 9.815], [5.118, 6.359, 5.075], [9.864, 5.05, 5.824], [2.909, 9.636, 9.358], [0.877, 2.738, 9.57], [3.254, 4.629, 10.528], [5.374, 9.631, 12.201], [9.252, 0.925, 7.527], [0.346, 1.408, 5.394], [5.649, 3.161, 11.837], [6.62, 9.999, 7.389], [1.799, 3.466, 8.338], [5.679, 4.941, 7.164], [5.818, 0.955, 5.216], [1.761, 7.299, 10.732], [1.825, 1.175, 6.071], [6.672, 9.074, 11.411], [1.164, 7.209, 6.282], [4.845, 2.131, 5.767], [5.746, 4.946, 5.531], [6.463, 3.571, 9.423], [6.283, 10.523, 14.549], [1.703, 10.051, 6.077], [0.876, 1.2, 10.155], [4.053, 1.095, 13.406], [8.023, 6.453, 11.515], [7.257, 4.974, 11.504], [5.318, 7.782, 7.405], [0.31, 5.913, 6.856], [3.46, 8.271, 5.73], [2.226, 5.834, 10.202], [8.858, 8.914, 8.556], [5.643, 9.071, 8.338], [2.884, 8.461, 10.487], [2.117, 8.838, 8.156], [7.311, 4.863, 5.067], [4.976, 3.59, 5.015], [1.847, 2.175, 7.359], [2.095, 8.552, 6.557], [9.518, 7.528, 9.126], [0.354, 7.709, 10.006], [8.318, 0.919, 9.876], [9.296, 1.217, 5.897], [9.266, 6.398, 12.474], [3.179, 3.77, 9.12], [4.357, 10.012, 8.656], [9.771, 6.56, 7.882], [8.39, 6.758, 9.985], [6.4, 3.652, 7.848], [5.002, 7.804, 5.805], [8.697, 2.614, 5.321], [1.536, 7.087, 12.282], [8.28, 0.032, 5.348], [0.182, 0.023, 9.297], [3.896, 9.48, 14.591], [4.761, 5.308, 10.508], [9.156, 0.004, 8.803], [4.968, 10.258, 13.641], [8.597, 8.259, 14.694], [6.719, 10.214, 5.752], [3.318, 1.574, 5.493], [5.481, 2.404, 7.277], [10.375, 1.162, 11.517], [8.691, 0.987, 11.479], [8.514, 4.124, 5.879], [2.386, 0.528, 10.089], [6.064, 8.851, 5.127], [5.97, 4.296, 10.737], [6.968, 7.582, 12.002], [1.253, 4.799, 7.589], [2.985, 4.128, 15.725], [6.415, 2.705, 20.957], [9.115, 10.028, 18.556], [7.88, 2.703, 22.35], [2.962, 2.971, 14.548], [4.08, 0.913, 16.848], [1.162, 6.206, 20.961], [1.162, 9.71, 20.957], [1.165, 2.708, 20.967], [9.138, 9.718, 20.76], [3.926, 7.959, 22.716], [7.538, 4.798, 14.104], [2.558, 4.115, 18.835], [1.505, 3.971, 16.51], [6.732, 4.451, 22.779], [3.889, 9.72, 20.761], [10.509, 9.238, 14.968], [1.265, 6.586, 17.592], [3.924, 4.457, 22.727], [5.302, 7.954, 21.251], [7.885, 6.202, 22.349], [5.739, 3.015, 14.187], [1.487, 7.958, 22.769], [9.14, 2.706, 20.768], [5.296, 0.956, 21.249], [6.783, 3.369, 15.858], [7.5, 0.429, 19.019], [4.4, 6.497, 17.885], [10.546, 0.958, 21.252], [6.202, 2.326, 17.41], [2.798, 0.77, 15.305], [3.399, 10.052, 18.564], [6.738, 7.953, 22.775], [2.808, 6.093, 18.943], [6.183, 0.308, 17.57], [7.885, 9.707, 22.346], [4.267, 2.749, 18.477], [2.514, 1.499, 18.73], [2.373, 9.303, 16.819], [2.634, 6.206, 22.346], [6.412, 9.705, 20.961], [2.633, 2.707, 22.355], [9.172, 4.457, 22.723], [3.142, 3.76, 11.885], [1.481, 0.955, 22.778], [0.303, 4.729, 14.071], [10.318, 4.431, 18.988], [2.887, 5.715, 15.359], [4.986, 9.132, 17.781], [9.172, 0.955, 22.724], [2.424, 8.228, 19.106], [9.282, 6.054, 16.53], [9.322, 6.174, 18.61], [6.729, 0.956, 22.775], [8.627, 2.774, 15.701], [3.923, 0.958, 22.723], [1.484, 4.459, 22.781], [10.55, 7.958, 21.248], [0.999, 2.638, 18.199], [7.642, 6.465, 15.182], [10.548, 4.455, 21.255], [7.435, 6.553, 18.594], [9.139, 6.208, 20.764], [9.177, 7.959, 22.717], [3.892, 6.203, 20.763], [2.634, 9.71, 22.345], [3.89, 2.71, 20.769], [5.297, 4.452, 21.254], [10.157, 8.04, 19.071], [6.413, 6.201, 20.964], [0.644, 5.669, 15.814], [1.245, 10.604, 14.227], [4.956, 0.899, 19.199], [5.358, 4.401, 19.153], [1.098, 1.597, 16.362], [10.279, 2.127, 14.603], [7.773, 9.793, 15.018], [4.206, 3.766, 16.68], [7.961, 10.028, 11.853], [4.085, 7.774, 16.014], [10.349, 9.245, 16.938], [6.672, 5.191, 16.588], [10.374, 1.006, 18.976], [4.205, 2.861, 13.089], [0.607, 7.312, 14.638], [0.334, 6.254, 13.154], [6.014, 7.472, 15.264], [9.19, 0.226, 14.528], [7.063, 3.487, 12.977], [5.982, 5.698, 18.127], [8.206, 2.214, 12.429], [7.806, 9.893, 16.784], [1.132, 8.36, 17.845]]}, "notes_on_the_results": {"known_limit": "Where our DFT code holds a lanthanide's 4f shell in the core, it uses pslibrary's PAW files with an added f projector. That projector was set by agreement with VASP, so a repeat in VASP isn't wholly independent. "}, "run_times": ["melt and quench of 2 cells with the learned potential PET-MAD, 64 runs (164 atoms): 3,241 to 6,886 s each on 4 vCPUs (AMD EPYC, Intel Xeon).", "r²SCAN relaxation in our DFT code, 128 runs (164 atoms): 120 to 968 s each on 16 vCPUs (AMD EPYC, Intel Xeon).", "HSE06 single point in our DFT code, 4 runs (164 atoms): 566 to 756 s each on 16 vCPUs (AMD EPYC, Intel Xeon)."]}